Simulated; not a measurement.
{"formula": "CaMnTi(PO4)3", "space_group": "Cc", "property": "a calculation that gave no result", "of": {"calculation": "a slab", "settings": {"faces": 3, "most_electrons": 3000, "hybrid_electrons": 1650, "states": true, "thickness": 12, "hybrid": true}, "face": "(1 0 -1)"}, "method": {"name": "a slab, for the crystal as relaxed in r²SCAN+U (U = 1.7 eV on Mn and 1.4 eV on Ti)", "program": "dft"}, "notes": ["The remaining notes are on the crystal's structure and ground state.", "In our tests on oxides, the gap in r²SCAN with a U missed measured ones by 0.5 eV on average, and was about as often too wide as too narrow.", "r²SCAN+U can choose the wrong magnetic order, or give one to a crystal that really has none."], "caution": "Some of these results are doubtful; see the notes after them.", "structure": {"cell": {"a": 14.923, "b": 8.519, "c": 8.888, "beta": 125.41}, "sites": [["Ca", "4a", -0.002, 0.2456, 0.0003], ["Mn", "4a", 0.1442, 0.2452, 0.4345], ["Ti", "4a", 0.3532, 0.2516, 0.0531], ["P", "4a", 0.1022, 0.1023, 0.7462], ["P", "4a", 0.2464, 0.463, 0.2327], ["P", "4a", 0.3939, 0.1043, 0.745], ["O", "4a", 0.0101, 0.1835, 0.748], ["O", "4a", 0.0908, 0.1287, 0.5694], ["O", "4a", 0.0924, 0.0765, 0.2599], ["O", "4a", 0.1645, 0.3558, 0.2297], ["O", "4a", 0.1834, 0.4343, 0.5618], ["O", "4a", 0.2109, 0.1651, 0.9186], ["O", "4a", 0.2906, 0.1635, 0.5683], ["O", "4a", 0.3127, 0.4372, 0.9122], ["O", "4a", 0.3343, 0.3644, 0.2347], ["O", "4a", 0.3981, 0.1456, 0.9187], ["O", "4a", 0.4016, 0.0767, 0.2448], ["O", "4a", 0.4903, 0.1757, 0.7513]], "relaxed_in": "r²SCAN+U (U = 1.7 eV on Mn and 1.4 eV on Ti)", "starting_structure": "a calculated one from the Materials Project"}, "ground_state": {"method": "r²SCAN+U", "program": "dft", "energy_above_hull_meV_per_atom": 15, "magnetic_order": "ferromagnetic"}, "notes_on_the_results": {"notes": ["Those differ slightly, which adds to the error of any difference between the runs, and can by itself fail a check.", "The slab of (1 0 -1) gave no values. A run needed more time or memory than it was given.", "The remaining notes are on the crystal's structure and ground state.", "The gap depends on the magnetic order: on the k-points of the final runs in r²SCAN+U, an order with opposed spins at +4.4 meV per Mn has a gap about 0.4 eV wider than the given order's."]}, "run_times": {"this_calculation": ["The learned potential PET-OMat, first guess at the structure, which DFT may not use (36 atoms): 18 s on 4 vCPUs (AMD EPYC).", "The learned potential PET-OMat, screening and relaxations of candidate slabs, 6 runs: from 9 s (at most 96 atoms) to 20 min (at most 200 atoms, 11 faces) on 16 vCPUs, summing to 37 min.", "r²SCAN+U single point, with its SCF unconverged (180 atoms, 6 k-points, spin-polarised, cell with vacuum): 1.8 h on 32 vCPUs (Intel Xeon).", "r²SCAN+U single point, out of memory, 3 runs (180 atoms, spin-polarised, cell with vacuum): from 17 s (6 k-points) to 95 s (35 k-points) on 32 vCPUs, summing to 3.0 min.", "r²SCAN+U single point, 4 runs (spin-polarised, cell with vacuum): from 25 min (108 atoms, 49 k-points) to 92 min (180 atoms, 6 k-points) on 32 vCPUs, summing to 4.1 h.", "r²SCAN+U single point, 2 runs (108 atoms, 9 k-points, spin-polarised, cell with vacuum): 16 to 33 min each on 16 vCPUs.", "r²SCAN+U single point, 6 runs (36 atoms, spin-polarised): from 48 s (36 k-points) to 13 min (539 k-points) on 16 vCPUs (Intel Xeon), summing to 27 min.", "r²SCAN+U single point with band energies (36 atoms, 16 k-points, bands at 1 k-point, spin-polarised): 21 s on 16 vCPUs (Intel Xeon).", "HSE06 single point (36 atoms, 16 k-points, spin-polarised): 2.4 min on 16 vCPUs (Intel Xeon).", "Together these used 222 vCPU-hours."]}}